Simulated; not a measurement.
{"formula": "Ba4HfTi3O12", "space_group": "I4mm", "property": "refractive index and optical absorption", "method": {"name": "r²SCAN by independent particles, moved to HSE06's gap, without excitons, local fields, phonons or spin–orbit coupling", "program": "dft", "known_error": "In our tests on 54 crystals with direct gaps over 1.2 eV, it missed the refractive index measured below the gap by 3% on average, while Abbe numbers were about a quarter too high, and absorption near the edge was often only half the measured."}, "notes": ["The onsets share the error of HSE06's gap. In our tests on 25 oxides of early transition metals to which it gave 2 to 4 eV, HSE06 missed the measured gap, mostly an edge of absorption, by 0.4 eV on average, and was usually too wide.", "The remaining notes are on the crystal's structure and ground state.", "The gap in r²SCAN is typically 20 to 30% too narrow, by our tests."], "values": {"refractive_index_at_long_wavelengths": 2.19, "electronic_permittivity": 4.78, "refractive_index_at_589_nm": 2.26, "refractive_index_at_589_nm_by_polarisation": {"across c": 2.27, "along c": 2.23}, "birefringence_at_long_wavelengths": 0.027, "birefringence_at_589_nm": 0.039, "abbe_number": 23, "onset_of_direct_absorption_at_1_per_μm_eV": 3.92, "onset_above_band_gap_eV": 0.33, "onset_of_direct_absorption_at_10_per_μm_eV": 4.34, "direct_absorption_at_589_nm_per_μm": 0, "efficiency_of_an_ideal_solar_cell_0.5_μm_thick_by_direct_absorption_percent": 0.1}, "structure": {"cell": {"a": 8.061, "c": 8.185}, "sites": [["Ba", "8c", 0.2493, 0.2493, 0], ["Hf", "2a", 0, 0, 0.2527], ["Ti", "2a", 0, 0, 0.7507], ["Ti", "4b", 0, 0.5, 0.2377], ["O", "2a", 0, 0, 0.0001], ["O", "2a", 0, 0, 0.5129], ["O", "4b", 0, 0.5, 0.0154], ["O", "8d", 0.2496, 0, 0.7557], ["O", "8d", 0.2574, 0, 0.2584]], "relaxed_in": "r²SCAN", "starting_structure": "an ordered model of a disordered alloy, made by putting other elements into a structure from the Materials Project or the Crystallography Open Database and relaxing it with the learned potential PET-OMat"}, "ground_state": {"method": "r²SCAN", "program": "dft", "energy_above_hull_meV_per_atom": 8, "magnetic_order": "none"}, "notes_on_the_results": {"notes": ["Every transition is moved up by 1.09 eV, which makes the least direct gap 3.64 eV, as in HSE06. The band gap in HSE06 is 3.59 eV, and without phonons nothing is absorbed between the two.", "The transition across r²SCAN's least direct gap, at Γ, is forbidden or nearly so: its Kane energy 2|p|²/m is under 0.01 eV. The first transition at that point whose mean Kane energy is 1 eV or more lies 0.26 eV higher.", "Some polarisation reaches 1 per μm at 3.91 eV, and at 4.15 eV all of them do, a spread of 0.25 eV. By axis, it is first reached at 3.91 eV across c and 4.15 eV along c.", "Up to 11 eV, the mean ε₂, smoothed, has peaks of 5.8 at 5.4 eV, 4.5 at 7.7 eV, 4.7 at 8.4 eV and 4.9 at 10.0 eV."]}, "run_times": {"this_property": ["HSE06 single point (20 atoms, 32 k-points): 25 s on 16 vCPUs (AMD EPYC).", "r²SCAN single point with independent-particle optics, 2 runs (20 atoms, 4×4×4 k-mesh): 24 s (1 k-point for the optics, 72 empty bands) and 7.5 min (99 empty bands) on 4 vCPUs (AMD EPYC).", "Together these used 38 vCPU-minutes."]}}